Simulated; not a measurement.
{"formula": "MgAgIn", "space_group": "P-62m", "property": "orbital make-up of the electronic states", "method": {"name": "r²SCAN, with Löwdin's projections of the states", "program": "our DFT code", "known_error": "In our tests on 61 crystals, our DFT code and VASP agreed within 0.05 eV on a centre and 1 point on a share nine times in ten, but another choice of orbitals often changes a share by 10 to 60% of itself, and typically moves a centre by 0.1 eV, or by 0.3 for an early metal's d and 0.7 for a metal's p."}, "notes": ["Our DFT code projects the states on free atoms' orbitals, made orthogonal by Löwdin's method, and our own script averages over energy, so counts and shares are approximate.", "A shell's centre is the mean energy of the middle 80% of its filled states, over all its element's atoms, and its marks are the means around their 10% and 90% points. Its count includes its share of the bonds, so a formally empty shell has one too.", "Energies are from the Fermi level, and states are counted down to −12 eV, or −17 for In 5s and In 5p. A shell may have gaps between its marks, so its centre is a mean and needn't be a level. Weight in a distant band can pull a mark far out, and the centre too.", "Densities of states are of both spins, and are converged to about 5%, except beside narrow peaks and in dips. Those at the Fermi level are averaged over about 0.1 eV, so beside a steep edge they take in its tail.", "The rest of the states lies in shells that aren't named, such as most elements' outer s, or in no orbital, as between the atoms. Most metals' empty p shells aren't projected on, so their neighbours' counts and shares take in part of that weight.", "These states are calculated without spin–orbit coupling, which would split In 5p."], "caution": "The crystal's structure or ground state is in some doubt; see the notes after the results.", "structure": {"cell": {"a": 7.973, "c": 3.321}, "sites": [["Mg", "3f", 0.2868, 0, 0], ["Ag", "1b", 0, 0, 0.5], ["Ag", "2c", "1/3", "2/3", 0], ["In", "3g", 0.6285, 0, 0.5]], "relaxed_in": "r²SCAN", "starting_structure": "a calculated one from the Alexandria database"}, "values": {"filled_shells": {"Ag 4d": {"electrons_per_atom": 9.8, "centre_eV": -5.55, "lower_mark_eV": -6.1, "upper_mark_eV": -4.8}, "In 5s": {"electrons_per_atom": 1.5, "centre_eV": -5.61, "lower_mark_eV": -8.3, "upper_mark_eV": -1.3}, "In 5p": {"electrons_per_atom": 2.8, "centre_eV": -3.14, "lower_mark_eV": -6.6, "upper_mark_eV": -0.7}}, "states_at_the_fermi_level_per_eV_per_atom": 0.29, "mean_states_per_eV_per_atom_in_ranges_from_the_fermi_level": {"−1.5 to 0 eV": 0.29, "−0.3 to 0 eV": 0.26, "0 to 0.3 eV": 0.31, "0 to 1.5 eV": 0.35}, "shares_at_the_fermi_level_percent": {"In 5p": 50, "In 5s": 12, "Ag 4d": 5, "the rest": 33}, "states_at_the_fermi_level_per_eV_per_atom_of_its_element": {"Ag 4d": 0.04, "In 5s": 0.11, "In 5p": 0.43}}, "ground_state": {"method": "r²SCAN", "program": "our DFT code", "energy_above_hull_meV_per_atom": 35, "magnetic_order": "none"}, "notes_on_the_results": {"notes": ["Within 1.5 eV of the Fermi level the density of states, per eV and atom and averaged over about 0.1 eV, is highest (0.43) at +1.20 eV. Within 1.5 eV of the Fermi level it is lowest (0.25) at −0.20 eV.", "The remaining notes are on the crystal's structure and ground state.", "The crystal lies 35 meV per atom above another structure of this formula, one from Alexandria in space group P-62m too but with its atoms arranged differently."]}, "run_times": {"this_property": ["Our DFT code, r²SCAN single point with density of states (9 atoms, 275 k-points, 2,000-point k-mesh for the density of states): 23 s on 16 vCPUs (AMD EPYC)."]}}